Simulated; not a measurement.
{"formula": "AgIn3Sb2Te2", "space_group": "P-4m2", "property": "shifts of the vibrations at Γ with pressure", "method": {"name": "harmonic modes at Γ, from force constants by displacements in r²SCAN+rVV10, in cells with 1% less and more volume, with the shape and atoms relaxed", "program": "The DFT code, with our own scripts for the modes and their slopes", "known_error": "In our tests on 14 insulators without moments, half of 62 measured slopes, all under 10 cm⁻¹ per GPa, were met within 0.4, and nine in ten within 1.1."}, "notes": ["A Grüneisen parameter is −d ln ν/d ln V, and a slope is that times the frequency over the bulk modulus, both at zero pressure and 0 K.", "Under 50 cm⁻¹ neither a Grüneisen parameter nor a slope counts as a value, since a small error in the forces can change them much.", "In our tests, two codes' Grüneisen parameters differed by up to 0.15 for lines above 170 cm⁻¹, and mostly by up to 0.4 for those from 90 to 150, and none under 90 was compared. For a line near 90 cm⁻¹ that pressure softens fast, they were −5.9 and −4.4.", "Polar modes are taken at their transverse frequencies.", "In our tests on 20 non-magnetic metals in r²SCAN, 1.5 times the k-points along each axis changed the highest line's Grüneisen parameter by 3% or less in 18, and by 10 and 14% in the other two.", "The k-points can move a metal's low modes far: in our tests a denser mesh raised one by half in one metal, and made a large imaginary one real in another.", "The values leave out spin–orbit coupling.", "The remaining notes are on the crystal's structure and ground state.", "r²SCAN+rVV10 puts Cu's and Ag's filled d levels too high, so such a compound's gap is typically 0.6 to 1.1 eV too narrow, and can close."], "values": {"highest_mode_slope_cm-1_per_GPa": 4.7, "highest_mode_gruneisen_parameter": 1.14, "least_gruneisen_parameter_of_modes_from_50_cm-1": 1.14, "modes": [{"frequency_cm-1": 26, "symmetry": "E", "allowed_in": "Raman and infrared", "gruneisen_parameter": null, "slope_cm-1_per_GPa": null, "kinetic_energy_and_motion": "Ag 43%, Te 34%"}, {"frequency_cm-1": 34, "symmetry": "E", "allowed_in": "Raman and infrared", "gruneisen_parameter": null, "slope_cm-1_per_GPa": null, "kinetic_energy_and_motion": "In 53%, Sb 36%"}, {"frequency_cm-1": 40, "symmetry": "E", "allowed_in": "Raman and infrared", "gruneisen_parameter": null, "slope_cm-1_per_GPa": null, "kinetic_energy_and_motion": "In 56%, Sb 22%, Te 22%"}, {"frequency_cm-1": 76, "symmetry": "A1", "allowed_in": "Raman", "gruneisen_parameter": 1.7, "slope_cm-1_per_GPa": 2.9, "kinetic_energy_and_motion": "In 41%, Te 40%, Sb 19%"}, {"frequency_cm-1": 78, "symmetry": "B2", "allowed_in": "Raman and infrared", "gruneisen_parameter": 1.6, "slope_cm-1_per_GPa": 2.8, "kinetic_energy_and_motion": "Ag 50%, Sb 22%, In 17%"}, {"frequency_cm-1": 115, "symmetry": "B2", "allowed_in": "Raman and infrared", "gruneisen_parameter": 2.0, "slope_cm-1_per_GPa": 5.1, "kinetic_energy_and_motion": "Ag 38%, Te 36%, In 21%; stretches Ag–Te"}, {"frequency_cm-1": 132, "symmetry": "E", "allowed_in": "Raman and infrared", "gruneisen_parameter": 2.7, "slope_cm-1_per_GPa": 7.9, "kinetic_energy_and_motion": "Te 54%, Ag 44%; stretches Ag–Te"}, {"frequency_cm-1": 140, "symmetry": "A1", "allowed_in": "Raman", "gruneisen_parameter": 1.4, "slope_cm-1_per_GPa": 4.3, "kinetic_energy_and_motion": "Sb 56%, Te 42%"}, {"frequency_cm-1": 153, "symmetry": "E", "allowed_in": "Raman and infrared", "gruneisen_parameter": 1.8, "slope_cm-1_per_GPa": 6.2, "kinetic_energy_and_motion": "Te 52%, In 47%"}, {"frequency_cm-1": 166, "symmetry": "B2", "allowed_in": "Raman and infrared", "gruneisen_parameter": 1.2, "slope_cm-1_per_GPa": 4.4, "kinetic_energy_and_motion": "In 74%, Te 25%"}, {"frequency_cm-1": 175, "symmetry": "E", "allowed_in": "Raman and infrared", "gruneisen_parameter": 1.5, "slope_cm-1_per_GPa": 5.8, "kinetic_energy_and_motion": "Sb 55%, In 44%; stretches In–Sb"}, {"frequency_cm-1": 179, "symmetry": "E", "allowed_in": "Raman and infrared", "gruneisen_parameter": 1.32, "slope_cm-1_per_GPa": 5.2, "kinetic_energy_and_motion": "Sb 52%, In 48%; stretches In–Sb"}, {"frequency_cm-1": 182, "symmetry": "B2", "allowed_in": "Raman and infrared", "gruneisen_parameter": 1.18, "slope_cm-1_per_GPa": 4.8, "kinetic_energy_and_motion": "In 52%, Sb 47%; stretches In–Sb"}, {"frequency_cm-1": 184, "symmetry": "A1", "allowed_in": "Raman", "gruneisen_parameter": 1.14, "slope_cm-1_per_GPa": 4.7, "kinetic_energy_and_motion": "In 57%, Sb 26%, Te 17%; stretches In–Sb"}], "bulk_modulus_GPa": 45, "percent_change_of_axes_for_1_percent_of_volume": {"a": 0.33, "c": 0.34}}, "structure": {"cell": {"a": 4.579, "c": 13.006}, "sites": [["Ag", "1a", 0, 0, 0], ["In", "1d", 0, 0, 0.5], ["In", "2f", 0.5, 0.5, 0.2484], ["Sb", "2g", 0, 0.5, 0.3739], ["Te", "2g", 0, 0.5, 0.88]], "relaxed_in": "r²SCAN+rVV10", "starting_structure": "a calculated one, made by putting other elements into a structure from the Materials Project or the Crystallography Open Database and relaxing it with the learned potential PET-OMat"}, "ground_state": {"method": "r²SCAN+rVV10", "program": "dft", "energy_above_hull_meV_per_atom": 12, "magnetic_order": "none"}, "notes_on_the_results": {"notes": ["A separate calculation of its harmonic spectrum, by frozen waves, found no imaginary mode at its own wavevectors."]}, "run_times": {"this_property": ["r²SCAN+rVV10 relaxation in a fixed cell, 5 runs (8 atoms, 324 k-points): from 30 s (3 steps) to 4.3 min (4 steps) on 4 vCPUs, summing to 7.0 min.", "r²SCAN+rVV10 finite-difference Γ-point phonons with their ground state, 3 runs (8 atoms, 324 k-points): 10 to 17 min each on 4 vCPUs (Intel Xeon 6975P-C), summing to 43 min.", "Together these used 3.3 vCPU-hours."]}}